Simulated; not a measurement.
{"formula": "MgZnO2", "space_group": "Pmc2_1", "property": "a dopant's or impurity's charge states, levels and formation energy", "of": {"defect": "interstitial F"}, "series": ["Guests between the atoms in MgZnO2 (Pmc2_1)", "F between the atoms in different crystals"], "results": {"r²SCAN": {"method": {"name": "r²SCAN supercell at one k-point, searched from several starting structures in PBEsol, corrected for its size, and set against HSE06's band edges, with the energies of the states that are stable or nearly so from a larger supercell of 160 atoms", "program": "VASP 6.6.1 for the supercells and the alignment of the band edges, and our DFT code for the host's permittivities, gap in HSE06 and competing phases, with our own scripts for the search, the relaxations and the size correction", "known_error": "As it's run here, against 10 measured levels of interstitials (all in Si or Ge), this method was 0.08 eV off on average, or 7% of the gap (18% at worst), where guessing mid-gap is 27% off. Any that it didn't find in the gap (2) count as at its edge. That passed our mark. The tests of the method as it's run here weren't blind: the calculation, and our rules for which values count, were refined after results on those cases had been seen, though nothing was fitted to them. Localised holes have come out as much as 0.8 eV too deep, which for Zn in Ga₂O₃ was 108% of the measured depth. Formation energies were checked only for 8 interstitial 3d metals in Si, and were 0.43 eV (16%) from measured ones on average, and mostly too low.", "formation_energies": "They are VASP's, all raised by 0.03 eV, which is our DFT code's difference from it on single points at a charge of −1, each with its own elements. That is because VASP's PAW files here are lighter."}, "values": {"host_band_gap_in_HSE06_eV": 3.87, "stable_charges": [1, 0, -1], "transition_levels": [{"charges": "+1/0", "above_valence_band_eV": null, "below_conduction_band_eV": null}, {"charges": "0/-1", "rests_on": "the carrier's orbital in the distorted cell without it, which avoids self-interaction", "above_valence_band_eV": 1.7, "below_conduction_band_eV": 2.17, "kind": "hole localised at the defect"}], "formation_energy_with_fermi_level_at_valence_band_top_eV": {"+1": 1.36, "0": 2.69, "-1": 4.39}, "formation_energy_with_fermi_level_in_mid_gap_eV": 2.46, "growth_for_these_energies": {"favours_the_defect": "most", "chemical_potentials_from_elements_at_0_K_eV": {"F": -3.34}, "in_equilibrium_with": ["the phases into which the crystal would decompose, in its place", "O₂ gas at 1000 K and 1 bar", "solid MgO from the Materials Project", "solid MgF₂ from the Materials Project"]}, "unpaired_electrons": {"+1": 0, "0": 1, "-1": 0}, "capture_of_a_carrier": {"charge_before": 0, "captures": "electron", "zero_phonon_line_eV": 2.17, "relaxation_energy_eV": 1.47, "mean_phonon_energy_meV": null, "huang_rhys_factor": null, "classical_barrier_to_nonradiative_capture_eV": null, "emission_peak_if_radiative_eV": null, "emission_width_at_300_K_eV": null}, "further_charges_may_be_stable": true}, "bader_charges": {"method": "Bader's partition of r²SCAN's density in our DFT code, on VASP's structures and spins, in units of e. They are usually much smaller than formal charges.", "by_the_cell's_charge": {"+1": {"guest": -0.88, "nearest_neighbours": [{"element": "Mg", "count": 2, "mean_charge": 1.75, "in_the_perfect_crystal": 1.74}, {"element": "Zn", "count": 2, "mean_charge": 1.27, "in_the_perfect_crystal": 1.27}]}, "−1": {"guest": -0.91, "nearest_neighbours": [{"element": "Mg", "count": 2, "mean_charge": 1.75, "in_the_perfect_crystal": 1.74}, {"element": "Zn", "count": 1, "mean_charge": 1.3, "in_the_perfect_crystal": 1.27}, {"element": "O", "count": 3, "mean_charge": -1.48, "in_the_perfect_crystal": -1.5}]}}}, "second_code": {"method": "Our DFT code repeated the stable states in r²SCAN as single points on VASP's structures and spins, with its own PAW files and its own energies of the elements. It then searched each for a lower electronic state, with the spin free and the atoms held. The structures, the band edges, any change in a larger supercell and any hydrogen-like estimate are taken from the first calculation, so those aren't checked. For a localised carrier only the closed shell at its structure was repeated, since its energy is taken from that.", "levels_above_valence_band": {"(0/−1)": {"VASP_eV": 1.7, "dft_eV": 1.7, "difference_as_percent_of_the_gap": 0.1}}, "formation_energy_from_the_elements_in_mid_gap": {"VASP_eV": -0.91, "dft_eV": -0.88, "difference_as_percent": 3.5}, "search_by_charge": {"+1": "It found no state more than 0.05 eV lower.", "−1": "It found no state more than 0.05 eV lower."}}}, "HSE06": {"method": {"name": "HSE06 supercell at one k-point, with the atoms relaxed from where r²SCAN left them after a search in PBEsol, and corrected for its size, with r²SCAN's changes of energy in a larger supercell of 160 atoms", "program": "Our DFT code, after the semilocal runs in VASP 6.6.1, with our own scripts for the search, the relaxations and the size correction", "known_error": "As it's run here, against 9 measured levels of interstitials (all in Si or Ge), this method was 0.13 eV off on average, or 12% of the gap (28% at worst), where guessing mid-gap is 26% off. Any that it didn't find in the gap (2) count as at its edge. That missed our pass mark, since it lacked over a fifth of the levels. It gave no value for 1 more. The tests of the method as it's run here weren't blind: the calculation, and our rules for which values count, were refined after results on those cases had been seen, though nothing was fitted to them. It usually binds a localised hole less deeply than the study in r²SCAN does."}, "values": {"host_band_gap_eV": 3.87, "stable_charges": [1, -1], "transition_levels": [{"charges": "+1/-1", "above_valence_band_eV": 1.65, "below_conduction_band_eV": 2.21}], "further_charges_may_be_stable": true}}, "DD-RSH-CAM": {"method": {"name": "DD-RSH-CAM supercell at one k-point, with the atoms relaxed from where r²SCAN left them after a search in PBEsol, and corrected for its size, with r²SCAN's changes of energy in a larger supercell of 160 atoms", "program": "Our DFT code, after the semilocal runs in VASP 6.6.1, with our own scripts for the search, the relaxations and the size correction", "known_error": "As it's run here, against 9 measured levels of interstitials (all in Si or Ge), this method was 0.23 eV off on average, or 20% of the gap (54% at worst), and mostly too high, where guessing mid-gap is 26% off. Any that it didn't find in the gap (2) count as at its edge. That missed our pass mark, since it lacked over a fifth of the levels. It gave no value for 1 more. The tests of the method as it's run here weren't blind: the calculation, and our rules for which values count, were refined after results on those cases had been seen, though nothing was fitted to them. Localised holes have come out over 1 eV too deep, which for Li in MgO is over 150% of the measured depth."}, "values": {"host_band_gap_eV": 5.73, "stable_charges": [1, -1], "transition_levels": [{"charges": "+1/-1", "above_valence_band_eV": 3.0, "below_conduction_band_eV": 2.73}], "further_charges_may_be_stable": true}}}, "agreement": "The functionals r²SCAN, HSE06 and DD-RSH-CAM agree that this defect can turn positive (a donor level) or negative (an acceptor level), but not on its charges: in r²SCAN it is stable at a charge of +1, 0 and −1; in HSE06 and DD-RSH-CAM at +1 and −1. A level counts here however deep it is, and needn't dope the crystal. Further charges may be stable in each. The one level that can be compared is (+1/−1): HSE06 and DD-RSH-CAM put it 43% and 52% of the way up their gaps, and differ by 9% of the gap. Levels that aren't settled in r²SCAN are left out of this comparison, and may differ more. These results aren't independent: the hybrids start from r²SCAN's structures and spins, or from each other's, and try no other charge, and r²SCAN takes HSE06's band edges.", "formation_energy_from_the_elements_in_mid_gap": {"about": "The guest comes from its element at 0 K, and any atom that it replaces returns to its own, so no compound limits their chemical potentials. The Fermi level is in the middle of HSE06's gap, and each method has its own lowest charge there. The elements have r²SCAN's structures and magnetic orders in each method, but for weak moments and moves worth under 0.05 eV, and any change that r²SCAN found in a larger supercell is added in each. Unless it's noted otherwise, the r²SCAN and rev-vdW-DF2 values are VASP's, shifted by our DFT code's difference from it on single points in r²SCAN. The HSE06 value comes from the same code and supercells as its levels, with no dispersion forces. The rev-vdW-DF2 value comes from single points in VASP on r²SCAN's structures and spins, at each charge within 0.5 eV of the lowest in r²SCAN. HSE06's and rev-vdW-DF2's formation energies haven't been checked against measurements.", "r²SCAN": {"program": "VASP, shifted towards our DFT code", "charge": -1, "energy_eV": -0.88}, "HSE06": {"program": "our DFT code", "charge": -1, "energy_eV": -0.55, "by_charge_with_fermi_level_at_valence_band_top_eV": {"+1": -1.91, "−1": 1.39}}, "rev-vdW-DF2": {"program": "VASP, shifted towards our DFT code", "charge": -1, "energy_eV": -0.68}, "agreement": {"on_the_sign": "they agree", "spread_eV": 0.33, "spread_as_percent_of_the_mean_size": 47}}, "explaining_quantities": {"about": "These are for the first supercell, and the charges that came out stable, except those whose energy is only an estimate. Each functional relaxes from the last one's structure, and stops once it's predicted to gain under 8 meV more (16 in r²SCAN, after its first step), so distances may be a few hundredths of an Å off its own minimum, or still the last one's. One k-point can split bonds that should be equal, by as much as 6% for a soft centre in a narrow gap, and so a splitting of that size doesn't show a real distortion. A guest's move off its site may be false too. Orbitals are Kohn–Sham ones at the supercell's one k-point, which misses the band edges, and count from that functional's own valence-band top with no correction for the cell's charge, so they aren't transition levels. The nearest atoms needn't all be bonded.", "host_band_edges_on_r²SCAN's_structure_with_the_mean_potentials_aligned": {"r²SCAN": {"valence_band_top_eV": 0.0, "conduction_band_bottom_eV": 2.66}, "HSE06": {"valence_band_top_eV": -0.92, "conduction_band_bottom_eV": 2.95}}, "host_static_permittivity_in_r²SCAN_principal_values": [6.5, 6.9, 7.7], "r²SCAN": {"moments_and_shares": "within VASP's atomic spheres", "by_charge": {"+1": {"no_atom_moved_in_this_functional": true, "nearest_atoms_Å": {"Mg": [2.02, 2.02], "Zn": [2.2, 2.31]}, "largest_move_of_a_host_atom_Å": 2.41, "the_cell's_moment_μB": 0, "highest_filled_orbital": {"eV": -0.03, "percent_on_the_guest": 0}, "lowest_empty_orbital": {"eV": 3.47, "percent_on_the_guest": 1}}, "0": {"nearest_atoms_Å": {"Zn": [2.03], "Mg": [2.12, 2.12], "O": [2.17]}, "largest_move_of_a_host_atom_Å": 0.93, "percent_of_the_trapped_carrier_on_the_guest": 9}, "-1": {"no_atom_moved_in_this_functional": true, "nearest_atoms_Å": {"Mg": [1.97, 1.97, 2.44, 2.46], "Zn": [2.13, 2.43], "O": [2.35, 2.35, 2.39]}, "largest_move_of_a_host_atom_Å": 0.23, "the_cell's_moment_μB": 0, "highest_filled_orbital": {"eV": 0.17, "percent_on_the_guest": 4}, "lowest_empty_orbital": {"eV": 3.64, "percent_on_the_guest": 0}}}}, "HSE06": {"moments_and_shares": "Hirshfeld's and Voronoi's, in our DFT code", "by_charge": {"+1": {"nearest_atoms_Å": {"Mg": [2.02, 2.02], "Zn": [2.2, 2.31]}, "largest_move_of_a_host_atom_Å": 2.41, "the_cell's_moment_μB": 0, "highest_filled_orbital": {"eV": -0.02, "percent_on_the_guest": 0}, "lowest_empty_orbital": {"eV": 4.72, "percent_on_the_guest": 2}}, "-1": {"nearest_atoms_Å": {"Mg": [1.97, 1.97, 2.45, 2.46], "Zn": [2.11, 2.45], "O": [2.35, 2.36, 2.38]}, "largest_move_of_a_host_atom_Å": 0.22, "the_cell's_moment_μB": 0, "highest_filled_orbital": {"eV": 0.15, "percent_on_the_guest": 3}, "lowest_empty_orbital": {"eV": 4.88, "percent_on_the_guest": 0}}}}, "DD-RSH-CAM": {"moments_and_shares": "Hirshfeld's and Voronoi's, in our DFT code", "by_charge": {"+1": {"nearest_atoms_Å": {"Mg": [2.02, 2.03], "Zn": [2.18, 2.3]}, "largest_move_of_a_host_atom_Å": 2.44, "the_cell's_moment_μB": 0, "highest_filled_orbital": {"eV": 0.02, "percent_on_the_guest": 0}, "lowest_empty_orbital": {"eV": 6.6, "percent_on_the_guest": 2}}, "-1": {"nearest_atoms_Å": {"Mg": [1.94, 1.94], "Zn": [2.06], "O": [2.36, 2.36, 2.39]}, "largest_move_of_a_host_atom_Å": 0.2, "the_cell's_moment_μB": 0, "highest_filled_orbital": {"eV": 0.09, "percent_on_the_guest": 2}, "lowest_empty_orbital": {"eV": 6.78, "percent_on_the_guest": 0}}}}}, "structure": {"host": {"relaxed_in": "r²SCAN", "relaxed_by": "our DFT code", "cell": {"a": 3.265, "b": 5.614, "c": 5.153}, "sites": [["Mg", "2a", 0, 0.1706, 0], ["Zn", "2b", 0.5, 0.333, 0.5002], ["O", "2a", 0, 0.1638, 0.6163], ["O", "2b", 0.5, 0.3324, 0.1146]], "starting_structure": "an ordered model of a disordered alloy, made by putting other elements into a structure from the Materials Project or the Crystallography Open Database and relaxing it with the learned potential PET-OMat"}, "defect_in_r²SCAN": {"supercell_vectors_Å": [[-6.529, 5.614, 5.153], [-6.529, 5.614, -5.153], [-6.529, -5.614, 5.153]], "the_16_nearest_atoms_from_the_guest_by_charge_Å": {"+1": [["Mg", 0.17, 1.9, -0.65], ["Mg", 0.17, -0.11, 2.01], ["Zn", -1.74, -1.13, -0.74], ["Zn", 1.75, -1.26, -0.84], ["O", 2.52, 0.22, 0.11], ["O", -1.49, -0.99, 2.47], ["O", 0.15, 1.78, 2.5], ["O", -1.5, 2.69, -0.07], ["O", -3.13, -0.03, -0.03], ["O", 0.15, 1.75, -2.6], ["O", -1.48, -0.99, -2.64], ["O", -1.5, -2.9, -0.05], ["O", 1.78, -1.04, 2.54], ["Mg", 0.12, -0.08, -3.29], ["O", 1.75, 2.83, -0.05], ["O", 1.75, -1.02, -2.71]], "0": [["Zn", 0.0, -1.05, 1.74], ["Mg", 1.57, -0.17, -1.41], ["Mg", -1.58, -0.17, -1.41], ["O", 0.0, -1.39, -1.67], ["O", 1.69, 1.72, -0.82], ["O", -1.69, 1.72, -0.82], ["Mg", 1.6, 1.65, 1.18], ["Mg", -1.61, 1.65, 1.18], ["O", 1.7, -0.14, 2.01], ["O", -1.71, -0.14, 2.01], ["Zn", 0.0, 2.62, -1.32], ["O", 0.0, 2.6, 1.78], ["O", 3.19, -1.09, -0.77], ["O", -3.19, -1.09, -0.77], ["O", 0.0, -2.98, 1.81], ["Zn", 0.0, -3.28, -1.47]], "-1": [["Mg", -1.55, 0.88, 0.85], ["Mg", 1.55, 0.88, 0.85], ["Zn", 0.0, -1.92, 0.92], ["O", -1.77, 0.96, -1.21], ["O", 1.78, 0.96, -1.2], ["O", 0.01, -2.1, -1.14], ["Zn", 0.0, 1.79, -1.65], ["Mg", -1.57, -0.98, -1.6], ["Mg", 1.58, -0.99, -1.6], ["O", 0.0, 1.91, 1.61], ["O", -1.69, -1.0, 1.59], ["O", 1.7, -1.0, 1.59], ["O", 0.0, 3.69, -1.06], ["Zn", 0.0, 3.73, 0.94], ["Zn", -3.26, -1.91, 0.9], ["Zn", 3.27, -1.91, 0.9]]}}}, "notes": {"on all the methods": ["Charges from +1 to −1 were calculated, in a supercell of 64 atoms whose images lie 10.0 Å apart. There, at one mean-value k-point, away from Γ, VASP relaxed 76 defect structures with PBEsol, and then, with r²SCAN, the best at each charge that the defect held. A relaxation stops, often at its first step in the second functional, once it is predicted to gain under 4 meV more in the first or 8 meV in the second (16 after its first step), and that gain is counted. One that runs out of steps may have up to 50 meV left. The size correction (after Kumagai and Oba) uses a static permittivity of 6.5 to 7.7 by axis. Of the structures in PBEsol, 48 began from random places, at charges of +1 and −1, and five of these came to no usable end. An earlier best structure at each such charge was also relaxed further in PBEsol, towards a tolerance of 0.2 meV. Where PBEsol left other forms near the best there, the lowest few were relaxed in r²SCAN too. Last, five in PBEsol began from the best structure of a nearby charge. That stage, with its finds carried to nearby charges, lowered the first supercell's own state by 1.53 eV at +1.", "The search didn't go past a charge of +1, at which two O are bonded to each other. Such a state can often take a further hole, so a higher charge may be stable.", "Only its likeliest places and some random ones were calculated, so a lower one may have been missed.", "A guest that takes a host atom's site, and leaves that atom between the others, can count as this defect too, but the search often misses such forms. The values aren't compared with those of the two as separate defects, which may cost less.", "At a charge of +1 it has in effect taken one O's site in the first supercell, so the atom without a site is the host's.", "Only the nearest neighbours are listed, so longer bonds may be left out.", "Every value leaves out spin–orbit coupling, which in r²SCAN hardly changes the host's gap.", "The host was relaxed with its symmetry kept. On a coarser k-mesh that both codes took, VASP's gap with the supercell's PAW files differs from our DFT code's in HSE06 by −0.040 eV (−1.0%), and in DD-RSH-CAM by −0.059 eV (−1.0%). The conduction-band bottom is set by our DFT code's gap, so depths below it from VASP's cells would change by as much against VASP's own.", "DD-RSH-CAM's share of exact exchange comes from the electronic permittivity in r²SCAN, and wasn't made self-consistent. Fitted to the screening in the random-phase approximation on r²SCAN's bands, its inverse range is 1.39 Å⁻¹.", "The search can still miss a lower structure. In 91 settled defects of a random sample, twelve further random starting structures at each charge that they held lowered the least energy at some Fermi level by over 0.1 eV in 11, in r²SCAN's first supercell. The median of those falls was 0.4 eV (17% of the gap), and the largest 1.9 eV. Counting unstable charges too, 27 of 424 states fell by over 0.1 eV. This record's search had one more round than was tested there, and how often that still misses a structure wasn't measured.", "To scale any error here, 0.1 eV is 2.6% of this crystal's gap in HSE06. The tests and other runs of ours that the methods' notes cite mostly used earlier builds of the programs."], "on r²SCAN": ["Aligned by the mean electrostatic potential, HSE06's valence-band top lies 0.92 eV below r²SCAN's, and its conduction-band bottom 0.29 eV above r²SCAN's, whose gap is 2.66 eV with the supercell's settings. Unless it is said below, a deep level stays put while those edges move, so its depth changes by that edge's shift.", "With r²SCAN, VASP also relaxed the states that are stable or nearly so in a larger supercell, of 160 atoms whose images lie 13.1 Å apart, and corrected them likewise. That changed their energies by +0.01 eV at +1, +0.03 eV at 0 with the hole trapped and −0.01 eV at −1. The results include those changes, while the structures and the relaxation that follows a capture are the first cell's. Any other charge takes the change of the nearest one that was repeated without a trapped carrier. Counting from the valence-band top, the first cell alone gave (+1/0) unsettled at 1.31 eV; (0/−1) at 1.74 eV.", "The level (+1/0) isn't settled, since if the localised hole comes out too deep, it comes out too near the valence band. The crossing (+1/−1) doesn't depend on that, and lies 1.52 eV above the valence-band top. At the level (0/−1) the hole is localised on a single O (one with 2 Mg and 2 Zn neighbours). Its energy is taken from the orbital that it empties, in the distorted cell with that orbital filled, since r²SCAN would spread it out, and moves with the valence-band top from r²SCAN to HSE06.", "At a charge of −1, it has 2 Mg at 1.97 Å, 1 Zn at 2.13 Å and 3 O at 2.35 to 2.39 Å. At a charge of +1, it has 2 Mg at 2.02 Å and 2 Zn at 2.20 to 2.31 Å, and one O atom has moved 2.4 Å away from it, and two O have formed a bond of 1.52 Å. At a charge of 0 the defect has the localised hole. 61% of its orbital is on one O, with 13% on another O, 9% on one F and 6% on one Zn nearby. The first O's 2 bonds to Zn, of 1.91 to 2.06 Å, lengthen by between 0.00 and 1.36 Å, and its 2 bonds to Mg, of 1.98 Å, lengthen by 0.02 Å. The O moves 0.90 Å relative to those neighbours.", "These energies put the crystal 51 meV per atom above its competing phases of other formulas, so it is taken as level with them, which narrows the chemical potentials' range or fixes them. From its element at 0 K, whatever else that would form, it costs 3.34 eV less.", "At a charge of 0 the defect can capture an electron from the conduction-band bottom, which frees 2.17 eV. The atoms then move, by 7.3 amu^½ Å in mass-weighted distance, and give 1.47 eV to phonons, so the emission peaks at 0.69 eV. Of that relaxation, 0.29 eV is the correction for the cell's size, mostly for the ions' polarisation beyond it. The motion and its forces are only those within the cell. Any error in HSE06's gap passes into these energies. So this capture's relaxation probably includes a step from one well to another, which one pair of parabolas doesn't describe, and no phonon energy, Huang–Rhys factor, barrier or width is given. By these energies so much of what the capture frees goes to phonons that it would hardly give light, so its peak is only for information. In our tests of an earlier version of this method in GaN, emission peaks were 0.15 to 0.9 eV too low, or 4 to 26% of its gap.", "These numbers aren't settled, and are only for information. Counted from the valence-band top, the runs put the level (+1/0) at 1.33 eV.", "F₂ and O₂ are taken as no richer than at 1000 K and 1 bar, and all else is at 0 K. No growth is in equilibrium with so unstable a crystal. ", "The charge 0 is stable by only 0.18 eV, which is within this method's error, so it may not be stable at all. HSE06 often makes so wide a gap too narrow, by a few tenths of an eV or, in the widest, by over 2 eV, so levels may lie further from one edge or both than is given, and one just inside the true gap may be missed. The edges' error also passes into the formation energies of charged states, and of those with a shallow or localised carrier.", "The chemical potentials rest on energies at 0 K in r²SCAN, by our DFT code, of the elements, the host and any competing phases, each relaxed within its symmetry and searched for lower magnetic states in small cells. Those phases were picked from lists of known and predicted crystals by earlier calculations and learned potentials' estimates, so one may have been missed. Unmeasured cells that seem to be only the host with a little of the guest weren't counted.", "Between the charges +1 and −1 this F's Bader charge changes by only 0.03 e, so the carriers that make that difference probably lie mostly on the host's atoms."], "on HSE06": ["Our DFT code then relaxed the perfect cell and four of the defect's structures in HSE06, on the same lattice. The perfect cell's atoms moved by up to 0.01 Å, which gained 0.01 eV, and the defect's structures were given the same moves beforehand. The valence-band top and the gap of 3.87 eV are HSE06's by our DFT code for the crystal's own cell, whose atoms were relaxed likewise, but on a k-mesh and with its symmetry kept. That hardly changed the gap.", "At each structure's end our DFT code searched for a lower electronic state, with the net spin free. The atoms were held in that search, so it can miss a state that is lower only once they have moved. For the states that count it found none more than 0.03 eV lower.", "With r²SCAN, VASP also relaxed the states that are stable or nearly so in a larger supercell, of 160 atoms whose images lie 13.1 Å apart, and corrected them likewise. That changed their energies by +0.01 eV at +1, +0.03 eV at 0 and −0.01 eV at −1. HSE06 wasn't run in that cell, and its energies at those charges are given the same changes. Any other charge takes the change of the nearest one that was repeated without a trapped carrier. Where its own hole is spread and not trapped, that state takes the change of the one without it.", "As the Fermi level rises through the gap, the defect's charge goes from +1 to −1. (+1/−1) lies 1.65 eV above the valence-band top and 2.21 eV below the conduction-band bottom. It takes more than one electron at once (negative U), and there the charge 0 lies 0.33 eV higher.", "Counting from the valence-band top, the study from r²SCAN's energies, in the same gap, has (+1/0) unsettled at 1.33 eV; (0/−1) at 1.70 eV. That study's energy at a charge of 0 isn't plain r²SCAN's, whose self-interaction tends to spread a carrier. The trapped hole's energy is taken from its orbital, as calculated in the same structure without that carrier.", "At a charge of −1, it has 2 Mg at 1.97 Å, 1 Zn at 2.11 Å and 3 O at 2.35 to 2.38 Å. At a charge of +1, it has 2 Mg at 2.02 Å and 2 Zn at 2.20 to 2.31 Å, and one O atom has moved 2.4 Å away from it, and two O have formed a bond of 1.49 Å.", "The defect's own relaxation in HSE06 gained 0.03 eV at +1, 0.04 eV at 0 and 0.01 eV at −1. With self-interaction taken out, the study in r²SCAN traps a hole 1.70 eV from the valence-band top, at a charge of 0. Methods can differ by half an eV or more on such a carrier, even on one structure.", "The following capture's numbers are only for information, and aren't settled, since one of its two states isn't counted as stable. At a charge of 0 the defect can capture an electron from the conduction-band bottom, which frees 2.55 eV. The atoms then move, by 7.2 amu^½ Å in mass-weighted distance, and give 1.80 eV to phonons, so the emission peaks at 0.74 eV. Of that relaxation, 0.31 eV is the correction for the cell's size, mostly for the ions' polarisation beyond it. The motion and its forces are only those within the cell. Any error in HSE06's gap passes into these energies. So this capture's relaxation probably includes a step from one well to another, which one pair of parabolas doesn't describe, and no phonon energy, Huang–Rhys factor, barrier or width is given. This capture is at the level (0/−1), 1.32 eV above the valence-band top and 2.55 eV below the conduction-band bottom. That isn't among the levels above, since the state at a charge of 0 misses being stable by 0.33 eV where it comes nearest. In that state, with one unpaired electron and 69% of the atoms' spin on one O, it has 1 Zn at 2.03 Å, 4 Mg at 2.12 to 2.61 Å and 1 O at 2.13 Å, and one O atom has moved 0.9 Å away from it.", "HSE06 often makes so wide a gap too narrow, by a few tenths of an eV or, in the widest, by over 2 eV, so levels may lie further from one edge or both than is given, and one just inside the true gap may be missed."], "on DD-RSH-CAM": ["Our DFT code then relaxed the perfect cell and four of the defect's structures in DD-RSH-CAM, on the same lattice. The perfect cell's atoms moved by up to 0.01 Å, which gained 0.01 eV, and the defect's structures were given the same moves beforehand. The valence-band top and the gap of 5.73 eV are DD-RSH-CAM's by our DFT code for the crystal's own cell, whose atoms were relaxed likewise, but on a k-mesh and with its symmetry kept. That widened the gap by 0.01 eV. DD-RSH-CAM's share of exact exchange falls from 100% at short range to 30% at long range, which is the inverse of the crystal's electronic permittivity, and is half way between at 0.3 Å.", "At each structure's end our DFT code searched for a lower electronic state, with the net spin free. The atoms were held in that search, so it can miss a state that is lower only once they have moved. For the states that count it found none more than 0.03 eV lower.", "With r²SCAN, VASP also relaxed the states that are stable or nearly so in a larger supercell, of 160 atoms whose images lie 13.1 Å apart, and corrected them likewise. That changed their energies by +0.01 eV at +1, +0.03 eV at 0 and −0.01 eV at −1. DD-RSH-CAM wasn't run in that cell, and its energies at those charges are given the same changes. Any other charge takes the change of the nearest one that was repeated without a trapped carrier. Where its own hole is spread and not trapped, that state takes the change of the one without it.", "As the Fermi level rises through the gap, the defect's charge goes from +1 to −1. (+1/−1) lies 3.00 eV above the valence-band top and 2.73 eV below the conduction-band bottom. It takes more than one electron at once (negative U), and there the charge 0 lies 0.16 eV higher.", "Counting from the valence-band top, the study from r²SCAN's energies, in HSE06's gap of 3.9 eV, has (+1/0) unsettled at 1.33 eV; (0/−1) at 1.70 eV. That puts (0/−1) 2.17 eV below HSE06's conduction-band bottom. That study's energy at a charge of 0 isn't plain r²SCAN's, whose self-interaction tends to spread a carrier. The trapped hole's energy is taken from its orbital, as calculated in the same structure without that carrier.", "At a charge of −1, it has 2 Mg at 1.94 Å, 1 Zn at 2.06 Å and 2 O at 2.36 Å. At a charge of +1, it has 2 Mg at 2.02 Å and 2 Zn at 2.18 to 2.30 Å, and one O atom has moved 2.4 Å away from it, and two O have formed a bond of 1.43 Å.", "The defect's own relaxation in DD-RSH-CAM gained 0.09 eV at +1, 0.12 eV at 0 and 0.04 eV at −1. With self-interaction taken out, the study in r²SCAN traps a hole 1.70 eV from the valence-band top, at a charge of 0. Methods can differ by half an eV or more on such a carrier, even on one structure.", "The following capture's numbers are only for information, and aren't settled, since one of its two states isn't counted as stable. At a charge of 0 the defect can capture an electron from the conduction-band bottom, which frees 2.89 eV. The atoms then move, by 7.2 amu^½ Å in mass-weighted distance, and give 2.15 eV to phonons, so the emission peaks at 0.75 eV. Of that relaxation, 0.33 eV is the correction for the cell's size, mostly for the ions' polarisation beyond it. The motion and its forces are only those within the cell. Any error in DD-RSH-CAM's gap passes into these energies. So this capture's relaxation probably includes a step from one well to another, which one pair of parabolas doesn't describe, and no phonon energy, Huang–Rhys factor, barrier or width is given. This capture is at the level (0/−1), 2.84 eV above the valence-band top and 2.89 eV below the conduction-band bottom. That isn't among the levels above, since the state at a charge of 0 misses being stable by 0.16 eV where it comes nearest. In that state, with one unpaired electron and 79% of the atoms' spin on one O, it has 1 Zn at 2.00 Å, 1 O at 2.10 Å and 4 Mg at 2.11 to 2.63 Å, and one O atom has moved 0.9 Å away from it.", "In our tests on oxides of Zn, Cd or main-group metals, DD-RSH-CAM's gap was usually wider than the measured one, in nine of them by 0.7 eV on average. So this gap may be too wide, and levels may lie nearer one edge or both than is given."]}, "run_times": ["HSE06 single point, with a search for lower states, in our DFT code, 2 runs (64 to 65 atoms): 131 to 159 s each on 8 vCPUs (AMD EPYC, Intel Xeon).", "HSE06 relaxation, with a search for lower states, in our DFT code, 5 runs (64 to 65 atoms): 133 to 491 s each on 8 vCPUs (AMD EPYC, Intel Xeon).", "HSE06 band edges of the host in our DFT code (8 atoms): 12 s on 16 vCPUs (AMD EPYC).", "HSE06 relaxation of the host's own cell in our DFT code (8 atoms): 16 s on 8 vCPUs (AMD EPYC).", "HSE06 band edges of the host in our DFT code (8 atoms): 24 s on 8 vCPUs (AMD EPYC).", "DD-RSH-CAM single point, with a search for lower states, in our DFT code, 2 runs (64 to 65 atoms): 121 to 240 s each on 8 vCPUs (AMD EPYC).", "DD-RSH-CAM relaxation, with a search for lower states, in our DFT code, 5 runs (64 to 65 atoms): 191 to 853 s each on 8 vCPUs (AMD EPYC).", "DD-RSH-CAM band edges of the host in our DFT code (8 atoms): 14 s on 16 vCPUs (AMD EPYC).", "DD-RSH-CAM relaxation of the host's own cell in our DFT code (8 atoms): 81 s on 8 vCPUs (Intel Xeon).", "DD-RSH-CAM band edges of the host in our DFT code (8 atoms): 54 s on 8 vCPUs (Intel Xeon).", "HSE06 single point of a reference in our DFT code (2 atoms): 5 s on 8 vCPUs (AMD EPYC).", "r²SCAN single point, with a search for lower states, in our DFT code, 4 runs (64 to 65 atoms): 31 to 110 s each on 8 vCPUs (AMD EPYC, Intel Xeon).", "r²SCAN single point of a reference in our DFT code (2 atoms): 5 s on 8 vCPUs (AMD EPYC)."]}